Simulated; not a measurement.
{"formula": "Nd2Fe2O3Se2", "space_group": "I4/mmm", "property": "relaxed structure and formation energy", "method": {"name": "r²SCAN", "program": "our DFT code", "known_error": "On compounds of trivalent lanthanides with 4f in the core in our tests, it missed measured volumes by 1.5% and five formation enthalpies by 0.1 eV per atom on average. Its competing phases and elements may have used one too. Put on one zero, their energies agreed within 0.13 meV per atom in nine of ten, but about one magnetic run in fifty ended in another state."}, "notes": ["A learned potential took the relaxation's first steps, and DFT finished it. No distortion of lower symmetry was looked for, except any that an order of spins or orbitals brings, so the crystal may be unstable against one.", "The hull is built from a list of measured and predicted phases of these elements, in the same method. Most of those were relaxed by a learned potential and then loosely by DFT, which in a few left the potential's cell as it was.", "A label such as O1 counts that element's sites, in the structure's order.", "Our list of phases has no other structure of this formula, so none was compared.", "Nd is calculated as trivalent, with its 4f electrons held in the core, so their moment and levels are left out. Its PAW file is pslibrary's, regenerated with an added f projector that was set by agreement with VASP.", "Holding 4f in the core leaves false steps in formation energy from one lanthanide to the next. In our tests against measurement, and relative to La₂O₃, the sesquioxides in plain r²SCAN are bound too weakly by 0.4 eV for each Pr, 0.25 for Nd and 0.1 for Sm, and too strongly by up to 0.1 for Tb to Er and 0.2 for Tm. Gd's and Lu's, with 4f in the valence, are 0.15 and 0.2 too weak on that scale. The steps are smaller in alloys. The energy above the hull mostly cancels these steps. A frozen 4f shell overstates the lanthanides' contraction. In our r²SCAN tests against measured cells, insulators' volumes were typically 2% too large with Pr or Nd and 1 to 2% too small with Dy to Tm, against 0.5% too large with Y, La or Lu.", "Its gap is called direct or indirect in the zone of the magnetic cell, which is 4 times as large as the crystal's primitive cell and folds its bands.", "r²SCAN can choose the wrong magnetic order, or give one to a crystal that really has none.", "r²SCAN puts the magnetic metals Cr, Fe and Co too low in energy beside many of their compounds, so this crystal's energy above the hull may be too high."], "caution": "Some of these results are doubtful; see the notes after them.", "structure": {"cell": {"a": 4.021, "c": 18.731}, "sites": [["Nd", "4e", 0, 0, 0.1863], ["Fe", "4c", 0, 0.5, 0], ["O", "2a", 0, 0, 0], ["O", "4d", 0, 0.5, 0.25], ["Se", "4e", 0, 0, 0.403]], "relaxed_in": "r²SCAN", "before_relaxation": {"source": "a calculated one from the Materials Project", "space_group": "I4/mmm", "cell": {"a": 4.093, "c": 18.873}, "sites": [["Nd", "4e", 0, 0, 0.1879], ["Fe", "4c", 0, 0.5, 0], ["O", "2a", 0, 0, 0], ["O", "4d", 0, 0.5, 0.25], ["Se", "4e", 0, 0, 0.4005]]}}, "values": {"formation_energy_eV_per_atom": -2.207, "energy_above_hull_meV_per_atom": 47, "band_gap_eV": 0.6, "gap_is_direct": true, "least_direct_gap_eV": 0.6, "density_g_per_cm3": 6.65, "volume_Å3_per_atom": 16.83, "magnetic_order_without_4f_moments": "antiferromagnetic", "kind_of_order_is_decided_in_this_method": true, "net_moment_without_4f_moments_μB_per_formula_unit": 0.0, "dimensions_of_bonding": 3, "is_polar": false, "nearest_neighbours_Å": {"Fe–O": 2.01, "Nd–O": 2.34, "Fe–Se": 2.71}, "neighbours": {"Nd": "4 O at 2.34 Å and 4 Se at 3.30 Å [1 more Se at 4.06 Å]", "Fe": "2 O at 2.01 Å (180° apart), 4 Se at 2.71 Å and 4 Fe at 2.84 Å [FeO₂Se₄ octahedron, angles 84 to 96°]", "O1": "4 Fe at 2.01 Å", "O2": "4 Nd at 2.34 Å", "Se": "4 Fe at 2.71 Å and 4 Nd at 3.30 Å"}, "shortest_distances_of_other_pairs_Å": {"Nd–Nd": 3.71}, "lowest_mixture_of_other_formulas": [{"formula": "Nd2O2Se", "space_group": "P-3m1", "share_of_atoms": 0.417, "formation_energy_eV_per_atom": -3.303, "structure_is_from": "the Materials Project"}, {"formula": "FeSe", "space_group": "P4/nmm", "share_of_atoms": 0.278, "formation_energy_eV_per_atom": -0.411, "structure_is_from": "the Materials Project"}, {"formula": "NdFeO3", "space_group": "Pnma", "share_of_atoms": 0.278, "formation_energy_eV_per_atom": -2.746, "structure_is_from": "the Materials Project"}, {"formula": "Fe", "share_of_atoms": 0.028}], "energy_above_that_mixture_meV_per_atom": 47}, "measured": ["The measured magnetic order of its Fe atoms is antiferromagnetic, in a non-collinear 2-k pattern, at 1.5 K, by neutron diffraction, on a powder (McCabe et al., arXiv:1410.4990, 2014).", "The measured ordered moment of its Fe atoms is 3.18 μB, at 1.5 K, by neutron diffraction, on a powder (McCabe et al., arXiv:1410.4990, 2014).", "The measured Néel temperature of its Fe atoms is 88.3 K, by Mössbauer spectroscopy (quoted by Günther et al., arXiv:1404.0249, 2014).", "A real order can be non-collinear, or repeat over a longer distance than any of the few arrangements that are calculated.", "An ordered moment that is measured by neutrons includes the orbital part, and in an antiferromagnet is lowered by zero-point fluctuations of the spins, while a calculated one is the spin within a sphere."], "notes_on_the_results": {"notes": ["Through its 4 O and 4 Se, Nd shares faces with 4 Nd, edges with 4 Nd and 4 Fe, and corners with 4 Nd and 8 Fe. Through its 2 O and 4 Se, Fe shares faces with 4 Fe, edges with 4 Nd and 2 Fe, and corners with 8 Nd and 2 Fe (Fe–O–Fe 180°).", "The formation energy is relative to double hcp Nd, ferromagnetic bcc Fe, O₂ molecules and trigonal Se.", "The relaxed crystal is itself among the listed phases, one from the Materials Project, and the Materials Project or the COD lists a sample in its space group.", "Without a U, the gap in r²SCAN of a compound with moments on an open d shell can be several times too narrow."]}, "run_times": {"relaxation_and_ground_state": ["The learned potential PET-OMat, first guess at the structure, which DFT may not use (9 atoms): 7 s on 4 vCPUs (Intel Xeon).", "Our DFT code, r²SCAN single point, 5 runs (spin-polarised): from 12 s (9 atoms, 64 k-points) to 60 s (9 atoms, 576 k-points) on 4 vCPUs (AMD EPYC), summing to 3.2 min.", "Our DFT code, r²SCAN relaxation (9 atoms, 243 k-points, spin-polarised, 7 steps): 46 s on 16 vCPUs (AMD EPYC).", "Our DFT code, r²SCAN single point, 3 runs (light settings): from 9 s (9 atoms, 243 k-points) to 50 s (9 atoms, 243 k-points, spin-polarised) on 4 vCPUs (AMD EPYC), summing to 86 s.", "Our DFT code, r²SCAN single point, 7 runs (spin-polarised): from 9 s (18 atoms, 100 k-points, light settings) to 67 s (36 atoms, 98 k-points) on 16 vCPUs (AMD EPYC), summing to 3.2 min.", "Our DFT code, r²SCAN relaxation (18 atoms, 80 k-points, spin-polarised, 6 steps): 32 s on 16 vCPUs (AMD EPYC).", "Our DFT code, r²SCAN single point with band energies, 3 runs (36 atoms, 98 k-points, spin-polarised): from 83 s (bands at 36 k-points) to 2.1 min (bands at 107 k-points) on 16 vCPUs (AMD EPYC), summing to 4.9 min.", "Together these used 2.8 vCPU-hours."]}}